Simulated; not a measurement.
{"formula": "InCl3", "space_group": "C2/m", "property": "dielectric response", "method": {"name": "r²SCAN perturbation theory for the field, and r²SCAN+rVV10 finite displacements for the vibrations, at 0 K", "program": "dft", "known_error": "In our tests against measurements, in r²SCAN, electronic permittivities of main-group and closed-shell compounds were typically 4% too high (65 crystals), and static ones under 20 were 4% off (85, mostly measured at room temperature)."}, "notes": ["The indices and the reflectance, at normal incidence, hold well below the gap and above the vibrations, and the polarisability is by Clausius and Mossotti's relation. A single permittivity is a mean over directions, and the single index and the reflectance follow from the mean electronic permittivity. The principal indices are listed lowest first, and the birefringence is their spread.", "Tensors have x along a and y in the plane of a and b, and a Born tensor is that of the atom at its site's listed position, with a row for each direction of the field. An element's sites are numbered in the structure's order.", "The listed frequencies are harmonic, at Γ and transverse, with each degenerate set given once. Stability away from Γ wasn't calculated.", "The remaining notes are on the crystal's structure and ground state.", "The gap of a halide in r²SCAN+rVV10 is typically 25 to 35% too narrow, by our tests."], "structure": {"cell": {"a": 6.413, "b": 11.092, "c": 6.277, "beta": 109.52}, "sites": [["In", "4g", 0, 0.1664, 0], ["Cl", "4i", 0.2269, 0, 0.2457], ["Cl", "8j", 0.2458, 0.1751, 0.758]], "relaxed_in": "r²SCAN+rVV10", "starting_structure": "a calculated one from the Materials Cloud three-dimensional crystals database, as copied in the data set Massive Atomic Diversity"}, "values": {"static_permittivity": 5.89, "electronic_permittivity": 3.16, "ionic_permittivity": 2.73, "refractive_index": 1.78, "principal_refractive_indices": [1.705, 1.811, 1.815], "birefringence": 0.109, "reflectance_below_the_gap": 0.078, "electronic_polarisability_Å3_per_formula_unit": 10.5, "static_permittivity_tensor": [[6.99, 0, 0], [0, 6.97, 0], [0, 0, 3.7]], "electronic_permittivity_tensor": [[3.28, 0, -0.01], [0, 3.29, 0], [-0.01, 0, 2.91]], "born_charges_e": [{"site": "In", "mean": 3.11, "tensor": [[3.5, 0, -0.01], [0, 3.5, 0], [-0.01, 0, 2.34]]}, {"site": "Cl1", "mean": -1.03, "tensor": [[-0.69, 0, -0.17], [0, -1.64, 0], [-0.23, 0, -0.76]]}, {"site": "Cl2", "mean": -1.04, "tensor": [[-1.4, -0.41, 0.09], [-0.4, -0.93, -0.15], [0.12, -0.22, -0.79]]}], "infrared_active_frequencies_cm-1": [97, 117, 119, 213, 214, 236, 237, 273, 274], "permittivity_that_each_adds": [0.07, 0.67, 0.69, 0.23, 0.19, 0.33, 0.34, 0.21, 0.0], "other_optical_frequencies_cm-1": [68, 85, 88, 126, 131, 132, 179, 185, 253, 273, 288, 289], "highest_polar_longitudinal_frequency_cm-1": 301}, "ground_state": {"method": "r²SCAN+rVV10", "program": "dft", "energy_above_hull_meV_per_atom": 0, "magnetic_order": "none"}, "notes_on_the_results": {"notes": ["Light that passes straight through the layers has indices of 1.811 and 1.815, which differ by 0.003.", "For a field straight across the layers the static permittivity is 3.70. Of the 2.73 that the ions add to the mean permittivity, 0.69 comes from the vibration at 119 cm⁻¹ (kinetic energy 78% Cl and 22% In), 0.67 from that at 117 cm⁻¹ (78% Cl and 22% In) and 0.34 from that at 237 cm⁻¹ (77% Cl and 23% In). The polar vibrations' mean frequency, weighted by what each adds and taken over inverse squares, is 148 cm⁻¹.", "The lowest optical vibration's kinetic energy is 85% In and 15% Cl, and the highest one's 82% Cl and 18% In.", "The structure's symmetry forbids piezoelectricity."]}, "run_times": {"this_property": ["r²SCAN+rVV10 finite-difference Γ-point phonons with their ground state (8 atoms, 40 k-points): 24 s on 16 vCPUs (AMD EPYC).", "r²SCAN DFPT permittivity and Born charges with their ground state (8 atoms, 40 k-points, further k-points of its own for the field's response): 10 s on 16 vCPUs (AMD EPYC).", "Together these used 9.1 vCPU-minutes."]}}